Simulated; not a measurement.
{"formula": "C6H18Cl2MnN18O4", "space_group": "P3", "property": "magnetic ground state among collinear orders", "method": {"name": "r²SCAN+rVV10", "program": "dft", "known_error": "On insulators without a U in our tests, it told rightly whether a magnet has a net moment or is an antiferromagnet in 124 of 135, missed measured ordered moments by 0.4 μB on average, and gave an order to 9 of 22 that really have none. Its competing phases and elements may have used any of our builds. Put on one zero, their energies agreed within 0.13 meV per atom in nine of ten, but about one magnetic run in fifty ended in another state."}, "notes": ["The moments are spins alone, and a site's is that within a sphere whose radius is about 0.4 of its atom's shortest bond.", "Without a U, the gap in r²SCAN+rVV10 of a compound with moments on an open d shell can be several times too narrow."], "caution": "Some of these results are doubtful; see the notes after them.", "structure": {"cell": {"a": 9.263, "c": 6.138}, "sites": [["Mn", "1a", 0, 0, -0.0084], ["C", "3d", 0.0637, 0.4103, 0.5997], ["C", "3d", 0.3277, 0.025, 0.9205], ["O", "1b", "1/3", "2/3", 0.8813], ["O", "3d", 0.1914, 0.6776, 0.1961], ["N", "3d", 0.0372, 0.2184, 0.8233], ["N", "3d", 0.0935, 0.2876, 0.6174], ["N", "3d", 0.2415, 0.1246, 0.2098], ["N", "3d", 0.3602, 0.0851, 0.1253], ["N", "3d", 0.4359, 0.0124, 0.7841], ["N", "3d", 0.4671, 0.3963, 0.8287], ["H", "3d", 0.0289, 0.6509, 0.8254], ["H", "3d", 0.0928, 0.4927, 0.4617], ["H", "3d", 0.2163, 0.0815, 0.3662], ["H", "3d", 0.2916, 0.251, 0.2118], ["H", "3d", 0.4811, 0.1616, 0.1714], ["H", "3d", 0.4806, 0.3314, 0.7032], ["Cl", "1b", "1/3", "2/3", 0.1171], ["Cl", "1c", "2/3", "1/3", 0.4234]], "relaxed_in": "r²SCAN+rVV10", "starting_structure": "a measured one from the Crystallography Open Database"}, "values": {"magnetic_order": "ferromagnetic", "kind_of_order_is_decided_in_this_method": false, "net_moment_μB_per_formula_unit": 5.0, "magnetisation_T": 0.13, "site_moments_μB": {"Mn": 4.14}}, "ground_state": {"method": "r²SCAN+rVV10", "program": "dft", "energy_above_hull_meV_per_atom": 440}, "notes_on_the_results": {"notes": ["The lowest orders that were compared lie within 1 meV per magnetic atom of each other, so in this method the crystal would order only below about 10 K, if at all, unless other pairs of spins couple more strongly.", "Its volume ends 6% smaller than in the measured structure from which it began. The calculation leaves out thermal and zero-point expansion.", "The magnetic order is undecided, since the lowest states are too close to rank with confidence. One of them has opposed spins and no net moment, and the values are for another.", "This is the lowest state found from four collinear starts. With the full k-points, and relaxed only where that promised a gain, the best other state, in which the share of Mn–Mn pairs that are opposed is all at 6.14 Å and none at 9.26 Å, lies within 0.1 meV per Mn of it.", "Holding a net 1 μB per Mn in place of 5 costs 2.3 eV with no atom moved, so that wasn't relaxed. Holding a net 3 μB per Mn in place of 5 costs 2.0 eV with no atom moved, so that wasn't relaxed."]}}